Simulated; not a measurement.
{"formula": "Bi2GaTaO7", "space_group": "Imma", "property": "Bader charges", "method": {"name": "r²SCAN, with Bader's analysis of the density", "program": "our DFT code", "known_error": "In our tests on over 100 crystals, our DFT code's and VASP's mean charges of an element differed by 0.01 e in the median, and by about 0.3 e at most, in perchlorates, where our DFT code's match a calculation with all the electrons."}, "notes": ["A Bader charge is not an oxidation state: in a salt it's usually smaller, and in an alloy it also counts how the atoms share the space.", "Our own script averages the atoms' charges, and gives any maximum of the density on a bond between two like atoms of a non-metal or metalloid to those atoms.", "The values leave out spin–orbit coupling.", "The remaining notes are on the crystal's structure and ground state.", "With spin–orbit coupling a gap in r²SCAN is usually too narrow, so it needn't be nearer the real one than the gap without."], "values": {"mean_charges_e": {"Bi": 2.02, "Ga": 2.02, "Ta": 3.03, "O": -1.3}, "mean_basin_volumes_Å3": {"Bi": 17.0, "Ga": 7.4, "Ta": 9.0, "O": 13.0}}, "structure": {"cell": {"a": 7.33, "b": 7.409, "c": 10.426}, "sites": [["Bi", "4a", 0, 0, 0], ["Bi", "4c", 0.25, 0.25, 0.25], ["Ga", "4d", 0.25, 0.25, 0.75], ["Ta", "4b", 0, 0, 0.5], ["O", "4e", 0, 0.25, 0.1273], ["O", "4e", 0, 0.25, 0.428], ["O", "4e", 0, 0.25, 0.8285], ["O", "16j", 0.197, 0.047, 0.6254]], "relaxed_in": "r²SCAN", "starting_structure": "a calculated one from the Materials Project"}, "ground_state": {"method": "r²SCAN", "program": "our DFT code", "energy_above_hull_meV_per_atom": 91, "magnetic_order": "none"}, "notes_on_the_results": {"notes": ["The remaining notes are on the crystal's structure and ground state.", "Without spin–orbit coupling, a wide gap in r²SCAN of an oxide of Bi is typically within about 10% of the measured edge of absorption."]}, "run_times": {"this_property": ["Our DFT code, r²SCAN single point with Bader charges (22 atoms, 5×5×5 k-mesh): 33 s on 4 vCPUs (AMD EPYC)."]}}